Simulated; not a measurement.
{"formula": "PdSnS4", "space_group": "P2/m", "property": "Mössbauer parameters", "of": {"nucleus": "119Sn"}, "method": {"name": "r²SCAN+rVV10", "program": "dft", "known_error": "In our tests its isomer shifts missed 27 measured ones by 0.12 mm/s on average, and its splittings were typically a quarter off, and too large for tin(II)."}, "notes": ["The parameters are for atoms at rest. Velocities are for the γ ray of 23.87 keV. The splitting has the sign of eQVzz, for the excited level's tabulated quadrupole moment Q of −132 mb (Stone, IAEA, INDC(NDS)-0833, 2021).", "The isomer shift is against CaSnO₃ or SnO₂, from the density at the nucleus by a straight line that is fitted to the measured shifts of 27 sites. How well it ranks similar crystals hasn't been tested.", "Spin–orbit coupling is left out, which can move the gradients at and beside Sn. In our tests it moved some heavy elements' by next to nothing, and Bi's in Bi₂Se₃ by over half."], "caution": "The crystal's structure or ground state is in some doubt; see the notes after the results.", "structure": {"cell": {"a": 6.196, "b": 3.61, "c": 5.529, "beta": 90.85}, "sites": [["Pd", "1a", 0, 0, 0], ["Sn", "1e", 0.5, 0.5, 0], ["S", "2m", 0.3192, 0, 0.2558], ["S", "2n", 0.1452, 0.5, 0.7654]], "relaxed_in": "r²SCAN+rVV10", "starting_structure": "a calculated one from the Open Quantum Materials Database"}, "values": {"sites": {"Sn": {"isomer_shift_mm_per_s": 1.23, "quadrupole_splitting_mm_per_s": 0.39, "Vzz_1e21_V_per_m2": -4.35, "asymmetry": 0.7, "Vzz_axis": "along a"}}}, "ground_state": {"method": "r²SCAN+rVV10", "program": "dft", "energy_above_hull_meV_per_atom": 43, "magnetic_order": "none"}, "notes_on_the_results": {"notes": ["By Löwdin's projections, Sn's valence shell holds 1.19 s and 1.99 p electrons, of which the p orbital along the axis of Vzz holds 0.68 electrons, and the two across it 0.65 each on average. These counts move charge from anions to cations, so they compare only between sites with like neighbours, and to about 0.03 electron. In our tests an imbalance of under 0.2 electron followed the gradient poorly. In a few test crystals an s electron was worth about +3.6 mm/s of shift, and a p electron −0.4.", "The remaining notes are on the crystal's structure and ground state.", "The crystal's relaxation moved far from the starting structure.", "In r²SCAN+rVV10, a gap as narrow as this crystal's is often half the real one, or less."]}, "run_times": {"this_property": ["r²SCAN+rVV10 single point with electric field gradients (6 atoms, 300 k-points): 11 s on 4 vCPUs (AMD EPYC).", "r²SCAN+rVV10 single point (6 atoms, 300 k-points): 11 s on 4 vCPUs (AMD EPYC).", "Together these used 88 vCPU-seconds."]}}